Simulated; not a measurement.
{"material": "amorphous In₈₆Zn₈Al₆ oxide", "family": "amorphous oxide semiconductors", "design": {"base": "In", "second": "Zn", "second_percent": 8, "third": "Al", "third_percent": 6, "fourth": null, "fourth_percent": 0}, "nominal_atomic_percent": {"Al": 2.44, "In": 34.96, "O": 59.35, "Zn": 3.25}, "method": "One cell of this glass, which learned potentials quenched from the melt and DFT then relaxed. One cell's values scatter about the glass's. Springs kept the hot anions from pairing. So fast a quench leaves more disorder than a real glass has, and the composition may really crystallise or unmix. VASP then calculated the cells in r²SCAN+rVV10 at one k-point, without spin. A cell counts as relaxed if no force is over 0.15 eV/Å. A learned potential proposes how the ions follow a strain or a field, and directions in which it slides are pinned. That can leave one cell's modulus a fifth too high. The moduli are Voigt's averages, an upper bound. Neighbours are counted within 1.32 times the cation's usual distance to its three nearest anions, and their means are over the cations. The mean bond length averages each kind of bond's median. The formation energy is from the elements' crystals and molecules, whose runs had their own cutoff and k-meshes, with no correction. The electrons' responses are plain r²SCAN's. The spectrum is of independent electrons on a finer mesh, with the empty bands raised by HSE06's shift. Tauc's line is fitted where α is 30,000 to 200,000 per cm, and no gap is given where it ends well below the cells' lowest transitions. The index is at 633 nm, from ε∞ in a finite field, with that spectrum's dispersion.", "check_against_measurements": {"summary": "Against measurements on dense films and bulk glasses of oxides and oxynitrides, this method's mean error, and its root-mean-square error in a change, were: density 1% low and 5% (45 cases); Young's modulus 18% low and 21% (29 cases); index 1% high and 3% (34 cases); dielectric constant κ 3% low and 37% (76 cases); Tauc gap 13% low and 23% (31 cases, and 1 with no value). Over amorphous materials of all sorts, they were 1% high and 2% for 50 bond lengths, and 1% high and 13% for 53 coordination numbers. No formation energy or thermal conductivity was compared.", "properties": {"density": {"bar": "met", "least_change_taken_as_resolved": "12%"}, "Young's modulus": {"bar": "missed, with an error in a change of 21% (23% among films), against a bar of 11% and 64% for predicting no change", "least_change_taken_as_resolved": "26%"}, "refractive index": {"bar": "missed, with an error in a change of 4.1% among films, against a bar of 3.5% and 19% for predicting no change", "least_change_taken_as_resolved": "7%"}, "dielectric constant κ": {"bar": "missed, with an error in a change of 37% (45% among films), against a bar of 15% and 90% for predicting no change", "least_change_taken_as_resolved": "57%"}, "mean bond length": {"bar": "missed, with an error in a change of 2.7% among films, against a bar of 2% and 22% for predicting no change", "least_change_taken_as_resolved": "4%"}, "mean coordination number": {"bar": "missed, with an error in a change of 13% (15% among films), against a bar of 10% and 69% for predicting no change", "least_change_taken_as_resolved": "17%"}}}, "atoms_in_the_cell": {"Al": 2, "In": 36, "O": 60, "Zn": 3}, "density_g_per_cm3": 6.678, "youngs_modulus_gpa": 95.51, "mean_coordination": 5.561, "mean_bond_length_angstrom": 2.14, "formation_energy_ev_per_atom": -1.815, "bulk_modulus_gpa": 111.266, "shear_modulus_gpa": 35.193, "failures": [], "structure_from_the_learned_potential": {"cubic_cell_side_angstrom": 11.018, "positions_angstrom": {"Al": [[3.075, 10.081, 3.956], [1.827, 4.23, 3.727]], "In": [[6.642, 8.577, 9.269], [3.919, 6.822, 3.719], [3.047, 3.246, 7.193], [5.952, 6.05, 7.453], [3.98, 6.926, 10.336], [1.413, 1.699, 10.364], [6.448, 2.778, 6.974], [9.537, 1.091, 2.005], [7.493, 9.91, 0.822], [9.721, 2.609, 7.866], [4.32, 0.653, 6.302], [1.307, 8.493, 9.524], [0.405, 9.884, 1.765], [9.303, 7.584, 7.435], [0.513, 8.289, 5.048], [6.47, 6.294, 1.359], [0.943, 4.826, 9.902], [1.207, 10.721, 7.157], [8.824, 10.751, 6.813], [6.917, 4.494, 9.801], [3.652, 8.439, 6.743], [4.08, 3.242, 10.704], [6.659, 8.223, 5.55], [8.465, 2.172, 4.529], [3.316, 1.55, 2.368], [9.632, 4.865, 1.995], [6.104, 10.611, 3.786], [6.94, 2.493, 1.411], [4.076, 9.179, 1.319], [0.598, 2.079, 5.106], [9.411, 7.38, 10.671], [1.386, 5.94, 6.62], [8.875, 5.213, 5.203], [1.159, 6.746, 1.505], [5.297, 3.976, 3.978], [4.092, 0.091, 9.509]], "O": [[1.805, 7.931, 7.563], [4.63, 2.817, 5.785], [7.974, 3.676, 8.161], [2.087, 3.599, 0.189], [8.086, 7.68, 1.249], [5.502, 1.161, 7.998], [2.295, 7.113, 5.107], [7.658, 4.614, 0.787], [4.274, 8.882, 3.518], [2.246, 1.445, 6.335], [7.671, 8.996, 7.354], [10.56, 7.107, 8.954], [10.495, 6.536, 5.965], [3.162, 7.24, 1.713], [1.947, 9.866, 5.259], [4.971, 6.987, 5.805], [0.261, 8.399, 0.35], [0.658, 5.164, 2.815], [9.788, 3.403, 5.763], [5.709, 10.393, 1.75], [6.091, 2.586, 10.45], [4.98, 2.895, 2.159], [7.117, 3.836, 5.067], [3.293, 10.337, 7.697], [7.653, 9.16, 4.095], [2.179, 4.856, 8.143], [8.748, 0.819, 8.662], [10.616, 1.044, 6.742], [5.595, 7.901, 0.267], [10.216, 1.012, 3.988], [10.542, 5.676, 0.345], [7.484, 1.075, 5.996], [8.617, 9.289, 10.084], [3.094, 2.091, 9.016], [7.72, 6.511, 6.368], [0.1, 8.183, 3.041], [9.307, 10.001, 2.014], [7.238, 1.213, 3.126], [8.93, 3.041, 2.524], [3.375, 1.13, 0.329], [5.297, 4.268, 8.102], [5.237, 9.816, 5.797], [10.379, 9.314, 6.539], [1.523, 4.073, 5.505], [0.694, 10.59, 9.197], [1.974, 6.571, 10.386], [5.825, 5.97, 3.254], [3.435, 4.811, 3.669], [5.049, 5.178, 10.839], [4.874, 7.601, 8.451], [2.336, 10.428, 2.377], [0.024, 0.64, 0.56], [6.033, 10.408, 10.012], [8.872, 6.167, 3.403], [8.11, 0.976, 0.405], [0.017, 3.02, 9.372], [1.745, 2.51, 3.297], [3.213, 9.215, 10.398], [4.108, 0.519, 4.084], [7.489, 6.571, 9.22]], "Zn": [[8.988, 8.156, 2.985], [6.996, 1.045, 9.51], [9.863, 10.886, 9.984]]}}, "structure_relaxed_by_dft": {"cubic_cell_side_angstrom": 10.993, "positions_angstrom": {"Al": [[3.062, 10.055, 3.937], [1.818, 4.223, 3.721]], "In": [[6.626, 8.557, 9.251], [3.899, 6.803, 3.701], [3.053, 3.245, 7.18], [5.917, 6.015, 7.428], [3.976, 6.905, 10.329], [1.413, 1.699, 10.321], [6.425, 2.763, 6.955], [9.553, 1.12, 1.986], [7.493, 9.9, 0.827], [9.685, 2.589, 7.85], [4.292, 0.645, 6.281], [1.311, 8.472, 9.497], [0.407, 9.861, 1.749], [9.275, 7.549, 7.434], [0.498, 8.261, 5.031], [6.471, 6.291, 1.376], [0.913, 4.834, 9.867], [1.196, 10.69, 7.137], [8.783, 10.707, 6.788], [6.914, 4.487, 9.789], [3.645, 8.411, 6.727], [4.072, 3.243, 10.685], [6.638, 8.178, 5.52], [8.455, 2.17, 4.519], [3.298, 1.555, 2.359], [9.606, 4.873, 2.003], [6.111, 10.621, 3.817], [6.922, 2.491, 1.398], [4.088, 9.183, 1.309], [0.592, 2.075, 5.108], [9.38, 7.348, 10.629], [1.375, 5.922, 6.607], [8.851, 5.198, 5.197], [1.164, 6.731, 1.491], [5.293, 3.959, 3.965], [4.086, 0.089, 9.479]], "O": [[1.794, 7.91, 7.54], [4.617, 2.812, 5.759], [7.95, 3.677, 8.14], [2.071, 3.604, 0.18], [8.082, 7.67, 1.251], [5.48, 1.149, 7.976], [2.28, 7.092, 5.088], [7.652, 4.599, 0.801], [4.263, 8.856, 3.511], [2.236, 1.443, 6.328], [7.636, 8.959, 7.339], [10.553, 7.015, 8.922], [10.458, 6.511, 5.952], [3.168, 7.229, 1.694], [1.936, 9.841, 5.241], [4.94, 6.949, 5.784], [0.248, 8.382, 0.332], [0.653, 5.164, 2.814], [9.773, 3.393, 5.765], [5.724, 10.38, 1.78], [6.083, 2.585, 10.416], [4.959, 2.902, 2.133], [7.101, 3.83, 5.073], [3.28, 10.297, 7.676], [7.666, 9.163, 4.115], [2.177, 4.85, 8.135], [8.714, 0.811, 8.632], [10.575, 1.023, 6.724], [5.596, 7.891, 0.27], [10.2, 0.999, 3.976], [10.513, 5.66, 0.346], [7.447, 1.053, 5.96], [8.61, 9.267, 10.05], [3.086, 2.085, 8.988], [7.687, 6.481, 6.365], [0.113, 8.16, 3.019], [9.294, 10.005, 2.018], [7.185, 1.263, 3.131], [8.935, 3.046, 2.54], [3.382, 1.129, 0.324], [5.254, 4.24, 8.091], [5.237, 9.791, 5.779], [10.342, 9.275, 6.527], [1.524, 4.064, 5.5], [0.701, 10.577, 9.178], [1.974, 6.558, 10.362], [5.816, 5.96, 3.266], [3.432, 4.791, 3.652], [5.055, 5.167, 10.815], [4.866, 7.571, 8.434], [2.335, 10.404, 2.355], [0.05, 0.653, 0.555], [6.019, 10.383, 10.009], [8.835, 6.17, 3.408], [8.111, 0.987, 0.405], [0.008, 3.02, 9.341], [1.727, 2.502, 3.295], [3.207, 9.206, 10.371], [4.089, 0.521, 4.071], [7.512, 6.557, 9.225]], "Zn": [[8.976, 8.155, 2.98], [6.974, 1.039, 9.487], [9.845, 10.871, 9.957]]}}, "run_times": ["melt and quench on the learned potential PET-MAD-S 1.6 (with VASP's single points, to correct its pressure), 6 runs (98 to 101 atoms): 4,163 to 8,257 s each on 16 vCPUs (AMD EPYC).", "r²SCAN+rVV10 relaxation in VASP, 6 runs (98 to 101 atoms): 779 to 5,258 s each on 16 vCPUs (AMD EPYC, Intel Xeon).", "r²SCAN response to a field in VASP, 4 runs (98 to 101 atoms): 2,225 to 2,894 s each on 16 vCPUs (AMD EPYC).", "r²SCAN+rVV10 force constants in VASP, 4 runs (98 to 101 atoms): 1,489 to 2,878 s each on 16 vCPUs (AMD EPYC, Intel Xeon).", "r²SCAN+rVV10 elastic constants in VASP, 6 runs (98 to 101 atoms): 2,286 to 3,438 s each on 16 vCPUs (AMD EPYC, Intel Xeon).", "HSE06 levels in VASP, 4 runs (98 to 101 atoms): 217 to 477 s each on 16 vCPUs (AMD EPYC, Intel Xeon).", "r²SCAN optical spectrum in VASP, 4 runs (98 to 101 atoms): 1,367 to 3,530 s each on 16 vCPUs (AMD EPYC, Intel Xeon)."]}